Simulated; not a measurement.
{"formula": "Sc3Ga4Ge2", "space_group": "P-62m", "property": "Bader charges", "method": {"name": "r²SCAN, with Bader's analysis of the density", "program": "our DFT code", "known_error": "In our tests on over 100 crystals, our DFT code's and VASP's mean charges of an element differed by 0.01 e in the median, and by about 0.3 e at most, in perchlorates, where our DFT code's match a calculation with all the electrons."}, "notes": ["Sites are numbered by element in the order of the structure's list, and are given only where an element's atoms differ by 0.05 e or more.", "A Bader charge is not an oxidation state: in a salt it's usually smaller, and in an alloy it also counts how the atoms share the space.", "Our own script averages the atoms' charges, and gives any maximum of the density on a bond between two like atoms of a non-metal or metalloid to those atoms.", "Electrons between the atoms, as in an electride, count as an atom's unless the density has a maximum there."], "values": {"mean_charges_e": {"Sc": 1.45, "Ga": -0.39, "Ge": -1.41}, "charges_of_unlike_sites_e": {"Ga1": -0.59, "Ga2": -0.32}, "mean_basin_volumes_Å3": {"Sc": 12.0, "Ga": 18.7, "Ge": 24.8}}, "structure": {"cell": {"a": 6.891, "c": 3.903}, "sites": [["Sc", "3f", 0.3887, 0, 0], ["Ga", "1a", 0, 0, 0], ["Ga", "3g", 0.7365, 0, 0.5], ["Ge", "2d", "1/3", "2/3", 0.5]], "relaxed_in": "r²SCAN", "starting_structure": "a calculated one from the Alexandria database"}, "ground_state": {"method": "r²SCAN", "program": "our DFT code", "energy_above_hull_meV_per_atom": 84, "magnetic_order": "none"}, "run_times": {"this_property": ["Our DFT code, r²SCAN single point with Bader charges (9 atoms, 637 k-points): 29 s on 4 vCPUs (AMD EPYC)."]}}